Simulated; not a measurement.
{"reaction": "Al(guan)3 → Al(guan)2 + guan", "what": "Loss of guan from tris(N,N'-diisopropyl-2-dimethylamidoguanidinato)aluminium as a radical, in the gas", "ligands": {"guan": "N,N'-diisopropyl-2-dimethylamidoguanidinato"}, "about": "Each species is calculated as one uncharged molecule in vacuum, in its lowest form found, whatever its form in a real solid, liquid or vapour. Molecules are chosen to fill series, and some have never been made.", "series": ["Loss of guan from M(guan)3 as a radical, in the gas", "Loss of X from AlX3 as a radical, in the gas"], "method": {"program": "The DFT code, in Gaussian basis sets, with all electrons and scalar relativity (X2C).", "structures": "Shapes, conformers and spins were searched with the learned potential OrbMol-v2. The lowest few of each spin were then relaxed in PBE0-D3(BJ), which also gave the harmonic vibrations. That used x2c-TZVPPall on C and H, and the energies' basis on other atoms.", "energies": "Single points on those structures, each with a search for lower electronic states, in x2c-TZVPPall (quadruple zeta from K on) with added diffuse functions, and with no counterpoise correction. Open shells are unrestricted, and so is a singlet where that lowers it. Each species has the spin that is lowest in ωB97M-V, which is the main method. ωB97M(2) is a double hybrid.", "thermal_terms": "An ideal gas at 1 bar, of rigid rotors with PBE0-D3(BJ)'s unscaled harmonic vibrations. The entropy of modes under about 100 cm⁻¹ is damped by Grimme's formula. Only one conformer counts, so entropies and free energies of floppy molecules are rough. All the methods share these terms, and the spin–orbit shift.", "charges_and_bond_orders": "Intrinsic charges and spin populations come from the DFT code's own form of intrinsic atomic orbitals, and bond orders are Wiberg–Mayer indices in similar orbitals.", "spin_orbit_coupling": "Only degenerate radicals' first-order lowering is counted, from their PBE0 orbitals, or for a free atom from the DFT code's built-in PBE atom."}, "check_against_measurements": "This reaction counts as unchecked, as the check had too few cases like it. On 36 measured main-group bond enthalpies (nearly all to H, halogens or alkyls, and none of them to Ga or In), ωB97M-V is off by a mean of 10 kJ/mol (3.1%), and passes the marks that were set beforehand.", "check_of_the_search": "Of 139 random reactions that were searched again, with 2.5 times the effort and other random starts, 0 of 263 species and 2 of 32 saddles came out over 4 kJ/mol lower. The largest fall in a barrier was 41 kJ/mol (13%). The reaction enthalpies moved by a mean of 0.1 kJ/mol (0.04%). That leaves out 1 whose repeat hadn't ended.", "products_less_reactants": {"enthalpy_at_298_K_kJ_per_mol": {"ωB97M-V": 467.3, "PBE0-D3(BJ)": 412.8, "r²SCAN-D4": 396.9, "ωB97M(2)": 442.0}, "agreement": "The 4 values agree on its sign. They span 70 kJ/mol, or 15% of ωB97M-V's.", "its_parts_kJ_per_mol": {"ωB97M-V electronic energy": 480.8, "spin–orbit shift": 0.0, "PBE0-D3(BJ) zero-point energy": -16.3, "heating to 298 K": 2.8}, "PBE0-D3(BJ)_entropy_at_298_K_J_per_mol_K": 270, "ωB97M-V_Gibbs_energy_at_1_bar_kJ_per_mol": {"298 K": 387, "500 K": 334, "700 K": 283}, "D3(BJ)_dispersion's_part_of_PBE0's_value_kJ_per_mol": 87.7}, "the_broken_bond_in_PBE0-D3(BJ)": {"ligand": "guan", "binds": "by 2 of its 2 possible donor atoms", "distances_Å": {"Al–N": [2.018, 2.021]}, "sum_of_those_bonds'_orders": 0.88, "ligand's_intrinsic_charge_e": -0.34, "ligand's_Bader_charge_e": -0.84, "electronic_energy_to_part_the_unrelaxed_fragments_kJ_per_mol": 530, "their_relaxation_afterwards_kJ_per_mol": {"the rest": -45, "the ligand": -60}}, "ceilings_on_the_rate": {"method": "A rough ceiling, as no path was searched: the equilibrium constant, times the rate at which the two products would rejoin if every collision of hard spheres 5 Å across did so, and at most kT/h. A barrier to rejoining, a change of spin or the need to line up makes the real rate lower, perhaps by powers of ten. It's the forward rate alone, in the high-pressure limit, so a small molecule at a reactor's pressure can be far slower, and a surface far faster. The rates aren't checked against measurements, and an error of 10 kJ/mol changes one 8-fold at 300 °C. The methods share their entropies, whose error can be tenfold too, and isn't in the spread.", "200 °C": {"log10_of_the_rate_per_s": {"ωB97M-V": -28.1, "PBE0-D3(BJ)": -22.1, "r²SCAN-D4": -20.3, "ωB97M(2)": -25.3}, "spread_across_methods_in_powers_of_ten": 7.8, "in_ωB97M-V": {"set_by": "the products' parting", "ΔH_kJ_per_mol": 466, "log10_of_the_prefactor_of_exp(−ΔH/RT)_per_s": 23.3}}, "300 °C": {"log10_of_the_rate_per_s": {"ωB97M-V": -19.2, "PBE0-D3(BJ)": -14.3, "r²SCAN-D4": -12.8, "ωB97M(2)": -16.9}, "spread_across_methods_in_powers_of_ten": 6.4, "in_ωB97M-V": {"set_by": "the products' parting", "ΔH_kJ_per_mol": 465, "log10_of_the_prefactor_of_exp(−ΔH/RT)_per_s": 23.1}}, "400 °C": {"log10_of_the_rate_per_s": {"ωB97M-V": -13.0, "PBE0-D3(BJ)": -8.8, "r²SCAN-D4": -7.6, "ωB97M(2)": -11.1}, "spread_across_methods_in_powers_of_ten": 5.5, "in_ωB97M-V": {"set_by": "the products' parting", "ΔH_kJ_per_mol": 463, "log10_of_the_prefactor_of_exp(−ΔH/RT)_per_s": 22.9}}}, "species": [{"species": "Al(guan)3", "name": "tris(N,N'-diisopropyl-2-dimethylamidoguanidinato)aluminium", "formula": "C27H60AlN9", "spin": "singlet", "starts_relaxed": {"by the learned potential": 76, "by DFT, until clearly higher": 1}, "in_PBE0-D3(BJ)": {"bonds_to_the_centre": [{"ligand": "guan", "count": 2, "binds": "by 2 of its 2 possible donor atoms", "distances_Å": {"Al–N": [2.018, 2.021]}, "sum_of_those_bonds'_orders": 0.88, "ligand's_intrinsic_charge_e": -0.34}, {"ligand": "guan", "count": 1, "binds": "by 2 of its 2 possible donor atoms", "distances_Å": {"Al–N": [1.977, 2.047]}, "sum_of_those_bonds'_orders": 0.87, "ligand's_intrinsic_charge_e": -0.36}], "angles_degrees": {"N–Al–N": [66, 94, 96, 97, 98, 99, 100, 102, 105, 157, 163]}, "centre's_charge_e": {"intrinsic": 1.06, "Bader": 2.52}, "dipole_moment_D": 0.43, "highest_filled_level_eV": -5.27, "orbital_gap_eV": 5.03, "zero_point_energy_kJ_per_mol": 2296.9, "entropy_at_298_K_J_per_mol_K": 1054, "strongest_harmonic_infrared_bands_[cm⁻¹,km/mol]": [[1243, 294], [1555, 574], [1579, 1476], [1596, 493], [2996, 383]], "atoms_Å": "Al 0.000 0.000 0.000; C -0.022 -1.743 -3.586; C -0.871 -2.086 -2.371; C -2.273 -1.509 -2.521; N -0.222 -1.643 -1.157; C -0.114 -2.428 -0.092; N -0.169 -3.809 -0.148; C -0.926 -4.580 0.796; C 0.524 -4.563 -1.154; N 0.067 -1.736 1.027; C 0.639 -2.343 2.215; C -0.324 -2.328 3.397; C 1.929 -1.661 2.651; H 0.136 -0.664 -3.642; H -0.509 -2.063 -4.510; H 0.958 -2.221 -3.533; H -0.989 -3.173 -2.339; H -2.230 -0.428 -2.640; H -2.877 -1.730 -1.640; H -2.765 -1.931 -3.401; H -0.295 -5.221 1.425; H -1.635 -5.229 0.266; H -1.497 -3.919 1.443; H 1.230 -5.260 -0.686; H -0.161 -5.152 -1.776; H 1.091 -3.897 -1.799; H 0.886 -3.385 1.985; H 0.120 -2.840 4.255; H -0.534 -1.299 3.693; H -1.274 -2.810 3.168; H 2.362 -2.189 3.503; H 1.717 -0.635 2.947; H 2.667 -1.631 1.852; C -3.664 1.501 1.619; C -3.228 0.281 0.813; C -3.098 -0.921 1.726; N -1.992 0.464 0.081; C -1.822 1.384 -0.865; N -2.820 2.180 -1.409; C -2.701 3.611 -1.369; C -4.129 1.684 -1.723; N -0.550 1.450 -1.227; C 0.045 1.992 -2.426; C -0.854 2.143 -3.648; C 0.820 3.278 -2.153; H -3.742 2.394 0.997; H -2.951 1.712 2.417; H -4.640 1.322 2.077; H -4.040 0.049 0.114; H -4.043 -1.114 2.238; H -2.326 -0.750 2.474; H -2.815 -1.808 1.159; H -1.697 3.892 -1.064; H -3.407 4.044 -0.646; H -2.913 4.060 -2.346; H -4.879 1.908 -0.951; H -4.100 0.610 -1.884; H -4.466 2.149 -2.656; H 0.804 1.252 -2.697; H -1.428 1.235 -3.837; H -1.552 2.974 -3.562; H -0.227 2.331 -4.523; H 1.438 3.541 -3.015; H 0.157 4.121 -1.952; H 1.470 3.142 -1.289; C -0.141 1.744 3.532; C 0.522 2.276 2.270; C -0.359 3.313 1.584; N 0.855 1.179 1.388; C 2.034 1.085 0.783; N 3.183 1.712 1.237; C 3.546 1.734 2.626; C 4.079 2.406 0.356; N 1.984 0.308 -0.289; C 3.165 -0.249 -0.914; C 3.120 -1.770 -0.967; C 3.349 0.274 -2.336; H -1.020 1.154 3.272; H 0.538 1.096 4.090; H -0.455 2.558 4.189; H 1.436 2.797 2.564; H -1.299 2.868 1.265; H 0.143 3.715 0.704; H -0.581 4.137 2.266; H 4.534 1.278 2.766; H 3.592 2.755 3.027; H 2.830 1.164 3.213; H 3.677 2.418 -0.653; H 5.077 1.951 0.327; H 4.197 3.446 0.685; H 4.045 0.033 -0.324; H 4.023 -2.159 -1.443; H 3.037 -2.213 0.024; H 2.254 -2.084 -1.548; H 4.290 -0.083 -2.761; H 2.537 -0.087 -2.970; H 3.345 1.363 -2.379"}}, {"species": "Al(guan)2", "name": "bis(N,N'-diisopropyl-2-dimethylamidoguanidinato)aluminium", "formula": "C18H40AlN6", "spin": "doublet", "⟨S²⟩_in_ωB97M-V": 0.751, "starts_relaxed": {"by the learned potential": 60, "by DFT, until clearly higher": 3}, "in_PBE0-D3(BJ)": {"bonds_to_the_centre": [{"ligand": "guan", "count": 2, "binds": "by 2 of its 2 possible donor atoms", "distances_Å": {"Al–N": [1.929, 2.014]}, "sum_of_those_bonds'_orders": 0.97, "ligand's_intrinsic_charge_e": -0.34}], "angles_degrees": {"N–Al–N": [67, 68, 101, 105, 115, 163]}, "centre's_charge_e": {"intrinsic": 0.67, "Bader": 1.8}, "centre's_intrinsic_spin_population": 0.81, "dipole_moment_D": 2.89, "highest_filled_level_eV": -3.13, "orbital_gap_eV": 2.8, "zero_point_energy_kJ_per_mol": 1528.2, "entropy_at_298_K_J_per_mol_K": 812, "strongest_harmonic_infrared_bands_[cm⁻¹,km/mol]": [[1525, 207], [1537, 574], [1591, 781], [3004, 235], [3119, 195]], "atoms_Å": "Al 0.000 0.000 0.000; C 2.742 -2.189 -0.323; C 2.985 -0.764 -0.785; C 2.916 -0.683 -2.306; N 2.006 0.104 -0.146; C 1.889 1.399 -0.452; N 2.930 2.204 -0.830; C 2.809 3.129 -1.924; C 4.260 1.990 -0.333; N 0.614 1.789 -0.376; C 0.080 3.089 -0.004; C -0.525 3.845 -1.182; C 1.024 3.973 0.800; H 3.445 -2.874 -0.803; H 2.861 -2.280 0.757; H 1.725 -2.496 -0.579; H 4.000 -0.490 -0.474; H 3.640 -1.362 -2.764; H 1.915 -0.963 -2.642; H 3.125 0.326 -2.666; H 2.984 4.166 -1.615; H 3.542 2.884 -2.701; H 1.816 3.052 -2.358; H 4.220 1.401 0.580; H 4.715 2.957 -0.097; H 4.908 1.481 -1.058; H -0.761 2.843 0.655; H -1.145 3.178 -1.781; H -1.151 4.665 -0.822; H 0.239 4.277 -1.830; H 1.464 3.425 1.632; H 0.466 4.819 1.208; H 1.834 4.378 0.193; C 1.271 -1.490 3.316; C 0.348 -0.296 3.142; C 1.129 1.008 3.248; N -0.345 -0.365 1.872; C -1.649 -0.115 1.733; N -2.566 -0.348 2.725; C -3.780 0.412 2.824; C -2.489 -1.524 3.553; N -1.923 0.344 0.514; C -3.176 0.086 -0.175; C -3.095 0.714 -1.555; C -3.476 -1.405 -0.274; H 1.768 -1.462 4.288; H 2.036 -1.478 2.538; H 0.723 -2.430 3.232; H -0.387 -0.303 3.952; H 0.460 1.865 3.155; H 1.647 1.078 4.207; H 1.870 1.060 2.447; H -3.660 1.366 2.315; H -4.648 -0.111 2.401; H -3.991 0.613 3.879; H -2.428 -1.273 4.617; H -1.618 -2.113 3.279; H -3.380 -2.147 3.405; H -4.008 0.566 0.350; H -4.014 0.535 -2.117; H -2.940 1.791 -1.478; H -2.257 0.286 -2.110; H -3.563 -1.860 0.714; H -2.666 -1.908 -0.808; H -4.412 -1.580 -0.812"}}, {"species": "guan", "name": "the neutral radical of the N,N'-diisopropyl-2-dimethylamidoguanidinato ligand", "formula": "C9H20N3", "smiles": "CC(C)[N]C(=NC(C)C)N(C)C", "spin": "doublet", "⟨S²⟩_in_ωB97M-V": 0.786}], "run_times": ["search over shapes, conformers and spins, with the learned potential OrbMol-v2, 3 runs (32 to 97 atoms): 256 to 3,341 s each on 4 vCPUs (AMD EPYC).", "PBE0-D3(BJ) relaxations and vibrations, in the DFT code (97 atoms): 135 s on one H200.", "single points in four functionals, with PBE0's charges and bond orders, in the DFT code (97 atoms): 100 s on one H200.", "PBE0-D3(BJ) relaxations and vibrations, in the DFT code (65 atoms): 2,092 s on 32 vCPUs (AMD EPYC).", "single points in four functionals, with PBE0's charges and bond orders, in the DFT code (65 atoms): 562 s on 32 vCPUs (AMD EPYC).", "PBE0-D3(BJ) relaxations and vibrations, in the DFT code (32 atoms): 231 s on 16 vCPUs (AMD EPYC).", "single points in four functionals, with PBE0's charges and bond orders, in the DFT code (32 atoms): 90 s on 16 vCPUs (AMD EPYC).", "PBE0-D3(BJ) single points of the two unrelaxed fragments, in the DFT code (65 atoms): 32 s on 32 vCPUs (AMD EPYC)."]}